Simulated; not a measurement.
{"formula": "YZr4S8", "space_group": "R-3m", "property": "electric field gradients and quadrupole couplings", "method": {"name": "r²SCAN", "program": "dft", "known_error": "In our tests on 74 crystals, 83 quadrupole couplings of various elements lay typically 10% from the measured ones, and within 25% four times in five, though small ones can be far off."}, "notes": ["The gradients are for atoms at rest. Vzz is the tensor's principal value of largest size. A coupling is the size of eQVzz/h, for the isotope's tabulated quadrupole moment Q (Stone, IAEA, INDC(NDS)-0833, 2021). A site's number counts its element's sites in the structure's order."], "caution": "Some of these results are doubtful; see the notes after them.", "values": {"sites": {"Y": {"Vzz_1e21_V_per_m2": -0.88, "asymmetry": 0.0}, "Zr1": {"Vzz_1e21_V_per_m2": -2.75, "asymmetry": 0.0, "isotope": "91Zr", "quadrupole_coupling_size_MHz": 11.7, "highest_NQR_line_MHz": 3.51}, "Zr2": {"Vzz_1e21_V_per_m2": -2.77, "asymmetry": 0.14, "isotope": "91Zr", "quadrupole_coupling_size_MHz": 11.8, "highest_NQR_line_MHz": 3.52}, "S1": {"Vzz_1e21_V_per_m2": -0.09, "asymmetry": 0.0, "Vzz_axis": "along c", "isotope": "33S", "quadrupole_coupling_size_MHz": 0.151, "highest_NQR_line_MHz": 0.075}, "S2": {"Vzz_1e21_V_per_m2": 0.38, "asymmetry": 0.4, "Vzz_axis": "at 28° to its shortest bond (to Zr)", "isotope": "33S", "quadrupole_coupling_size_MHz": 0.641, "highest_NQR_line_MHz": 0.329}}}, "structure": {"cell": {"a": 7.285, "c": 19.234}, "sites": [["Y", "3a", 0, 0, 0], ["Zr", "3b", 0, 0, 0.5], ["Zr", "9d", 0.5, 0, 0.5], ["S", "6c", 0, 0, 0.2426], ["S", "18h", 0.1647, 0.8353, 0.5798]], "relaxed_in": "r²SCAN", "starting_structure": "a guess, made by putting other elements into a known structure and scaling its cell"}, "ground_state": {"method": "r²SCAN", "program": "dft", "energy_above_hull_meV_per_atom": 7, "magnetic_order": "none"}, "notes_on_the_results": {"notes": ["At S1, a coarser mesh of k-points changes the gradient by 27%.", "At S2, a coarser mesh of k-points changes the gradient by 5%.", "By Löwdin's projections, S1's p orbital along the axis of Vzz holds 1.57 electrons, and the two across it 1.54 each on average; S2's p orbital along the axis of Vzz holds 1.55 electrons, and the two across it 1.56 each on average. These counts move charge from anions to cations, so they compare only between sites with like neighbours, and to about 0.03 electron. In our tests an imbalance of under 0.2 electron followed the gradient poorly.", "At Y, Zr1 and Zr2, a coarser mesh of k-points may change the gradient by up to a quarter, or by 0.04 × 10²¹ V/m² where it is small."]}, "run_times": {"this_property": ["r²SCAN single point with electric field gradients (13 atoms, 9×9×9 k-mesh): 11 s on 16 vCPUs (Intel Xeon).", "r²SCAN single point with electric field gradients (13 atoms, 7×7×7 k-mesh): 20 s on 4 vCPUs (Intel Xeon).", "r²SCAN single point (13 atoms, 7×7×7 k-mesh): 37 s on 4 vCPUs (Intel Xeon).", "Together these used 6.7 vCPU-minutes."]}}